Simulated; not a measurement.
{"formula": "La2Zr2O7", "space_group": "Fd-3m", "property": "quasiparticle band gap", "method": {"name": "G₀W₀ from r²SCAN, without phonons or spin–orbit coupling, but for the values that name the coupling", "program": "dft", "known_error": "In our tests on 47 oxides of early transition metals, G₀W₀ from r²SCAN was nearly always too wide: by 0.3 eV on average against ten band gaps, and by 1.2 against 37 edges of absorption. With Ti, V or Cr that is probably partly because our basis is incomplete."}, "notes": ["r²SCAN puts the empty f levels of La among the d levels and mixes the two, which GW on fixed orbitals can't undo. Where those states form the conduction bottom, the gap can come out too wide. In our tests on eleven such crystals, a start from HSE06 gave from 0.7 eV less to 0.5 more than one from r²SCAN, and 0.2 less in the median, where in other wide gaps it gives 0.2 to 0.5 more.", "For the gap with spin–orbit coupling, each band edge is moved as the coupling moves it in r²SCAN.", "Excitons absorb light below this gap: by some tens of meV in a covalent semiconductor, by up to several tenths of an eV in an oxide, and by 1 to 4 eV where molecular ions or separate groups, such as NO₂⁻ or VO₄³⁻, hold them.", "The DFT code gives the quasiparticle levels, and our own scripts extrapolate them in plane waves and k-points and interpolate them onto a denser mesh of k-points."], "caution": "Some of these results are doubtful; see the notes after them.", "values": {"band_gap_eV": 6.02, "gap_type": "indirect, but nearly direct", "valence_top_at": "X", "conduction_bottom_at": "Γ", "least_direct_gap_eV": 6.05, "least_direct_gap_at": "Γ", "numerical_error_eV": 0.08, "quasiparticle_weight_at_valence_top": 0.77, "quasiparticle_weight_at_conduction_bottom": 0.81, "gap_between_the_same_states_in_r²SCAN_eV": 4.57, "gap_between_the_same_states_with_bare_exchange_eV": 14.4, "band_gap_with_spin_orbit_eV": 6.02, "gap_type_with_spin_orbit": "direct, or nearly so", "valence_top_with_spin_orbit_at": "Γ", "least_direct_gap_with_spin_orbit_eV": 6.02}, "structure": {"origin_choice": 2, "cell": {"a": 10.814}, "sites": [["La", "16c", 0, 0, 0], ["Zr", "16d", 0.5, 0.5, 0.5], ["O", "8a", 0.125, 0.125, 0.125], ["O", "48f", 0.4184, 0.125, 0.125]], "relaxed_in": "r²SCAN", "starting_structure": "a measured one from the Crystallography Open Database"}, "ground_state": {"method": "r²SCAN", "program": "dft", "energy_above_hull_meV_per_atom": 0, "band_gap_eV": 4.56, "magnetic_order": "none"}, "notes_on_the_results": {"notes": ["Other k-points, in another valley or along a flat band, lie so near an edge in energy that whether the gap is direct is too close to tell.", "In r²SCAN the valence-band top is at Γ, where G₀W₀'s band is too near its own top to tell which is higher.", "On 16 k-points, with the screening and the empty bands cut off at 100 eV, G₀W₀'s gap is an unconverged 5.66 eV. Extrapolating the mesh, from 8 and 16 points, changes that by 0.00 eV. Extrapolating the basis, by runs with harder PAW files and cutoffs of up to 260 eV on a coarser mesh, and by a remainder that is fitted to higher cutoffs in small cells, changes it by +0.37 eV. The numerical error is about ±0.08 eV, mostly from the basis.", "The remaining notes are on the crystal's structure and ground state.", "Learned potentials relaxed some other structures of this formula and put them higher, and DFT didn't calculate them, so one may still be lower."]}, "run_times": {"this_property": ["G₀W₀@r²SCAN quasiparticle energies with their ground state, 5 runs (22 atoms): from 59 s (1 k-point, 806 bands, 100 eV screening cutoff) to 14 min (1 k-point, 1,610 bands, 165 eV screening cutoff) on 4 vCPUs, summing to 28 min.", "G₀W₀@r²SCAN quasiparticle energies with their ground state (22 atoms, 1 k-point, 3,098 bands, 260 eV screening cutoff): 6.7 min on 16 vCPUs (AMD EPYC).", "r²SCAN single point with band energies (22 atoms, 3×3×3 k-mesh, bands at 1 k-point): 5 s on 4 vCPUs (Intel Xeon).", "r²SCAN+SOC single point with band energies (22 atoms, 3×3×3 k-mesh, with a search for the band edges): 63 s on 16 vCPUs (AMD EPYC).", "Together these used 4.0 vCPU-hours."]}}